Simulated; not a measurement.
{"formula": "Al3BN4", "space_group": "Cm", "property": "Seebeck coefficient against doping and temperature", "of": {"carriers": "holes"}, "method": {"name": "Boltzmann equation at a constant relaxation time, on r²SCAN's bands with spin–orbit coupling", "program": "The DFT code and BoltzTraP2 26.3.1"}, "notes": ["BoltzTraP2 interpolated the bands from 417 k-points that symmetry leaves distinct, and misses further points near the edges by about 1 meV.", "Each mass is that of one parabolic band with as many holes and the same conductivity or Seebeck coefficient.", "The values without an axis are for grains of all orientations side by side. In so low a symmetry the axes are the conductivity's principal ones, which are found anew at each doping and temperature.", "While one sign of carrier conducts, the coefficient depends on how the relaxation time changes with energy, and not on its length. The second set of values has scattering in proportion to the density of states, which in doped crystals missed measurements by more, nearly always falling short, and sometimes had the wrong sign.", "Doping only moves the Fermi level in the static crystal's bands, which is crude at 10²¹ per cm³. Phonon drag and polarons are left out, and whether the crystal can be so doped or so heated isn't calculated.", "The remaining notes are on the crystal's structure and ground state.", "The gap in r²SCAN is typically 20 to 30% too narrow, by our tests."], "caution": "Some of these results are doubtful; see the notes after them.", "values": {"net_doping_per_cm3": [1e+18, 1e+19, 1e+20, 1e+21], "seebeck_coefficient_microvolt_per_K": {"300 K": [611, 414, 231, 97], "600 K": [741, 543, 349, 179], "900 K": [813, 615, 418, 234]}, "seebeck_coefficient_with_scattering_by_density_of_states_microvolt_per_K": {"300 K": [525, 329, 149, 42], "600 K": [646, 448, 256, 101], "900 K": [723, 524, 329, 157]}, "seebeck_coefficient_by_axis_microvolt_per_K": {"best conducting": {"300 K": [584, 387, 203, 82], "600 K": [713, 515, 322, 162], "900 K": [793, 595, 399, 220]}, "second": {"300 K": [663, 466, 275, 109], "600 K": [770, 572, 375, 193], "900 K": [831, 633, 435, 245]}, "third": {"300 K": [660, 462, 271, 113], "600 K": [769, 571, 375, 190], "900 K": [829, 631, 433, 242]}}, "conductivity_over_relaxation_time_1e18_per_ohm_m_s": {"300 K": [0.017, 0.17, 1.6, 13], "600 K": [0.014, 0.14, 1.3, 12], "900 K": [0.012, 0.12, 1.2, 12]}, "conductivity_over_relaxation_time_by_axis_1e18_per_ohm_m_s": {"best conducting": {"300 K": [0.033, 0.32, 2.9, 18], "600 K": [0.021, 0.21, 2.0, 17], "900 K": [0.017, 0.17, 1.7, 15]}, "second": {"300 K": [0.011, 0.11, 1.2, 14], "600 K": [0.013, 0.13, 1.3, 13], "900 K": [0.013, 0.13, 1.3, 13]}, "third": {"300 K": [0.0066, 0.066, 0.69, 7.9], "600 K": [0.0074, 0.074, 0.75, 7.6], "900 K": [0.0074, 0.074, 0.74, 7.4]}}, "fermi_level_below_the_valence_band_top_eV": {"300 K": [-0.12, -0.06, 0.01, 0.11], "600 K": [-0.3, -0.18, -0.06, 0.08], "900 K": [-0.52, -0.34, -0.16, 0.04]}, "conductivity_mass_in_electron_masses": {"300 K": [1.7, 1.7, 1.8, 2.1], "600 K": [2.1, 2.1, 2.1, 2.3], "900 K": [2.3, 2.3, 2.3, 2.4]}, "seebeck_mass_in_electron_masses": {"300 K": [2.5, 2.5, 2.7, 3.5], "600 K": [3.4, 3.4, 3.5, 4.0], "900 K": [4.0, 4.0, 4.0, 4.3]}, "highest_power_factor_over_relaxation_time_1e10_W_per_m_K2_s": {"300 K": 12, "600 K": 40, "900 K": 64}, "doping_at_that_power_factor_per_cm3": {"300 K": 1e+21, "600 K": 1e+21, "900 K": 1e+21}, "seebeck_coefficient_at_that_power_factor_microvolt_per_K": {"300 K": 97, "600 K": 179, "900 K": 234}, "with_a_coefficient_of_at_least_100_microvolt_per_K": {"highest_power_factor_over_relaxation_time_1e10_W_per_m_K2_s": {"300 K": 12}, "doping_at_that_power_factor_per_cm3": {"300 K": 9e+20}, "seebeck_coefficient_at_that_power_factor_microvolt_per_K": {"300 K": 102}}, "gap_of_these_bands_eV": 4.51}, "structure": {"cell": {"a": 10.835, "b": 2.993, "c": 5.17, "beta": 117.64}, "sites": [["Al", "2a", 0, 0, 0], ["Al", "2a", 0.2391, 0, 0.5791], ["Al", "2a", 0.4838, 0, 0.4781], ["B", "2a", 0.7332, 0, 0.0493], ["N", "2a", 0.0495, 0, 0.3857], ["N", "2a", 0.2869, 0, 0.2625], ["N", "2a", 0.5668, 0, 0.8904], ["N", "2a", 0.7998, 0, 0.8281]], "relaxed_in": "r²SCAN", "starting_structure": "an ordered model of a disordered alloy, made by putting other elements into a structure from the Materials Project or the Crystallography Open Database and relaxing it with the learned potential PET-OMat"}, "ground_state": {"method": "r²SCAN", "program": "dft", "energy_above_hull_meV_per_atom": 259, "magnetic_order": "none"}, "notes_on_the_results": {"notes": ["The bands have a gap of 4.51 eV, against a gap of 4.51 eV without spin–orbit coupling.", "Within 0.3 eV of their top, the valence bands have maxima at Γ (one valley) and at Γ (one valley, 0.20 eV lower).", "The highest power factor is sought among the dopings of 10¹⁷ to 10²¹ per cm³ that give the coefficient the carriers' own sign, and leave the Fermi level within 0.5 eV of the gap. At 300, 600 and 900 K it is still rising at one of those limits. At 300 K its coefficient is under 100 μV/K in size, so the carriers' own conduction of heat would leave a poor thermoelectric."], "on_the_method": {"known_error": "In our only tests with gaps over 1 eV in r²SCAN, on three oxides and TiCoSb, whose gaps reach 2.2 eV, it fell short of all 14 measured coefficients, typically by a third."}}, "run_times": {"this_property": ["r²SCAN+SOC single point with band energies, 3 runs (8 atoms, 135 k-points): from 7 s (bands at 76 k-points) to 11 s (bands at 223 k-points) on 16 vCPUs (AMD EPYC), summing to 27 s.", "BoltzTraP2, band interpolation and Boltzmann transport (8 atoms, 14 bands, 417 irreducible k-points): 12 s on 4 vCPUs (AMD EPYC).", "BoltzTraP2, band interpolation and search for valleys (8 atoms, 14 bands, 417 irreducible k-points): 8 s on 4 vCPUs (AMD EPYC).", "Together these used 8.5 vCPU-minutes."]}}